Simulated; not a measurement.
{"formula": "Ba2MgBi2", "space_group": "Cmc2_1", "property": "effective masses", "method": {"name": "r²SCAN+rVV10 without spin–orbit coupling or phonons, as the bare bands' conductivity masses, averaged over each edge's carriers at 300 K", "program": "The DFT code and BoltzTraP2 26.3.1", "known_error": "In our tests on two lead chalcogenides, of whose gaps spin–orbit coupling takes much, masses without it were about four times the measured ones or more."}, "notes": ["A carrier's mass is the harmonic mean over directions.", "The distance to the next band is the least at one k-point, among the states within 0.1 eV of the edge.", "The remaining notes are on the crystal's structure and ground state.", "The ground state's two gaps alone don't show whether spin–orbit coupling has inverted the bands.", "Without spin–orbit coupling, the gap in r²SCAN+rVV10 of a compound of Pb, Bi or Po can be far wider than the real one, as it is in PbTe and Bi₂Te₃.", "With spin–orbit coupling a gap in r²SCAN+rVV10 is usually too narrow, unless the bands are inverted, so it needn't be nearer the real one than the gap without."], "caution": "Some of these results are doubtful; see the notes after them.", "structure": {"cell": {"a": 4.996, "b": 18.659, "c": 8.538}, "sites": [["Ba", "4a", 0, 0.0325, 0], ["Ba", "4a", 0, 0.205, 0.3254], ["Mg", "4a", 0, 0.4076, 0.148], ["Bi", "4a", 0, 0.1686, 0.7278], ["Bi", "4a", 0, 0.4372, 0.7929]], "relaxed_in": "r²SCAN+rVV10", "starting_structure": "a calculated one from the Open Quantum Materials Database"}, "values": {"electron_mass_mₑ": 0.21, "electron_masses_by_direction_mₑ": {"along c": 0.19, "along a": 0.19, "along b": 0.26}, "electron_density_of_states_mass_mₑ": 0.21, "effective_density_of_conduction_states_at_300_K_per_cm3": 2.4e+18, "conduction_bottom_at": "Γ", "distance_to_the_next_conduction_band_eV": 0.45, "hole_mass_mₑ": 0.51, "hole_masses_by_direction_mₑ": {"along a": 0.28, "along b": 0.75, "along c": 0.98}, "hole_density_of_states_mass_mₑ": 0.54, "effective_density_of_valence_states_at_300_K_per_cm3": 1e+19, "valence_top_at": "Γ", "distance_to_the_next_valence_band_eV": 0.05}, "ground_state": {"method": "r²SCAN+rVV10", "program": "dft", "energy_above_hull_meV_per_atom": 0, "magnetic_order": "none"}, "notes_on_the_results": {"notes": ["Spin–orbit coupling, which is left out, takes much of HSE06's gap, so the real masses may be far from these, and even several times lighter.", "Spin–orbit coupling may invert these bands, which would make these masses false."]}, "run_times": {"this_property": ["r²SCAN+rVV10 single point with band energies, 6 runs (10 atoms, 60 k-points): from 16 s (bands at 37 k-points) to 46 s (bands at 320 k-points) on 16 vCPUs (AMD EPYC), summing to 3.0 min.", "BoltzTraP2, band interpolation and Boltzmann transport (10 atoms, 6 bands, 450 irreducible k-points): 17 s on 4 vCPUs (AMD EPYC).", "Together these used 49 vCPU-minutes."]}}